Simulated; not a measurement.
{"formula": "Sr3GaSb3", "space_group": "Cmce", "property": "electric field gradients and quadrupole couplings", "method": {"name": "r²SCAN+rVV10", "program": "dft", "known_error": "In our tests on 74 crystals, 83 quadrupole couplings of various elements lay typically 10% from the measured ones, and within 25% four times in five, though small ones can be far off."}, "notes": ["The gradients are for atoms at rest. Vzz is the tensor's principal value of largest size. A coupling is the size of eQVzz/h, for the isotope's tabulated quadrupole moment Q (Stone, IAEA, INDC(NDS)-0833, 2021). A site's number counts its element's sites in the structure's order.", "Spin–orbit coupling is left out, which can move the gradients at and beside Sb. In our tests it moved some heavy elements' by next to nothing, and Bi's in Bi₂Se₃ by over half.", "The remaining notes are on the crystal's structure and ground state.", "The ground state's band edges weren't searched for again with spin–orbit coupling, so its gap with that may be too wide. The ground state's two gaps alone don't show whether spin–orbit coupling has inverted the bands.", "With spin–orbit coupling a gap in r²SCAN+rVV10 is usually too narrow, unless the bands are inverted, so it needn't be nearer the real one than the gap without."], "caution": "The crystal's structure or ground state is in some doubt; see the notes after the results.", "values": {"sites": {"Sr1": {"Vzz_1e21_V_per_m2": -2.5, "asymmetry": 0.72, "isotope": "87Sr", "quadrupole_coupling_size_MHz": 18.5, "highest_NQR_line_MHz": 2.94}, "Sr2": {"Vzz_1e21_V_per_m2": 2.28, "asymmetry": 0.53, "isotope": "87Sr", "quadrupole_coupling_size_MHz": 16.8, "highest_NQR_line_MHz": 2.74}, "Ga": {"Vzz_1e21_V_per_m2": -2.02, "asymmetry": 0.65, "isotope": "69Ga", "quadrupole_coupling_size_MHz": 8.34, "highest_NQR_line_MHz": 4.46}, "Sb1": {"Vzz_1e21_V_per_m2": -24.2, "asymmetry": 0.56, "Vzz_axis": "at 89° to its shortest bond (to Ga)", "isotope": "121Sb", "quadrupole_coupling_size_MHz": 317, "highest_NQR_line_MHz": 90.3}, "Sb2": {"Vzz_1e21_V_per_m2": 25.5, "asymmetry": 0.19, "Vzz_axis": "towards a neighbouring Ga", "isotope": "121Sb", "quadrupole_coupling_size_MHz": 335, "highest_NQR_line_MHz": 99.6}}}, "structure": {"cell": {"a": 20.444, "b": 6.862, "c": 13.488}, "sites": [["Sr", "8f", 0, 0.1953, 0.1432], ["Sr", "16g", 0.175, 0.202, 0.872], ["Ga", "8d", 0.4122, 0, 0], ["Sb", "8f", 0, 0.2093, 0.3915], ["Sb", "16g", 0.1612, 0.2149, 0.6237]], "relaxed_in": "r²SCAN+rVV10", "starting_structure": "a calculated one from the Alexandria database"}, "ground_state": {"method": "r²SCAN+rVV10", "program": "dft", "energy_above_hull_meV_per_atom": 5, "magnetic_order": "none"}, "notes_on_the_results": {"notes": ["By Löwdin's projections, Sb1's p orbital along the axis of Vzz holds 1.45 electrons, and the two across it 1.15 each on average; Sb2's p orbital along the axis of Vzz holds 1.08 electrons, and the two across it 1.41 each on average. These counts move charge from anions to cations, so they compare only between sites with like neighbours, and to about 0.03 electron. In our tests such counts followed large changes of a gradient, but not always those of about 10%.", "The remaining notes are on the crystal's structure and ground state.", "The crystal lies 5 meV per atom above another structure of this formula, a measured one (COD 7222863) in space group P2_1/c.", "In r²SCAN+rVV10, a gap as narrow as this crystal's is often half the real one, or less."]}, "run_times": {"this_property": ["r²SCAN+rVV10 single point with electric field gradients (28 atoms, 48 k-points): 33 s on 16 vCPUs (AMD EPYC).", "r²SCAN+rVV10 single point (28 atoms, 48 k-points): 74 s on 16 vCPUs (Intel Xeon).", "Together these used 29 vCPU-minutes."]}}